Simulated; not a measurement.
{"material": "amorphous Zr₅₆Y₃₁Ta₁₃ oxide", "family": "amorphous high-κ oxides", "design": {"base": "Zr", "second": "Y", "second_percent": 31, "third": "Ta", "third_percent": 13, "fourth": null, "fourth_percent": 0, "nitrogen": 0}, "nominal_atomic_percent": {"O": 65.64, "Ta": 4.47, "Y": 10.65, "Zr": 19.24}, "method": "One cell of this glass, which learned potentials quenched from the melt and DFT then relaxed. One cell's values scatter about the glass's. Springs kept the hot anions from pairing. So fast a quench leaves more disorder than a real glass has, and the composition may really crystallise or unmix. VASP then calculated the cells in r²SCAN+rVV10 at one k-point, without spin. A cell counts as relaxed if no force is over 0.15 eV/Å. A learned potential proposes how the ions follow a strain or a field, and directions in which it slides are pinned. That can leave one cell's modulus a fifth too high. The moduli are Voigt's averages, an upper bound. Neighbours are counted within 1.32 times the cation's usual distance to its three nearest anions, and their means are over the cations. The mean bond length averages each kind of bond's median. The formation energy is from the elements' crystals and molecules, whose runs had their own cutoff and k-meshes, with no correction. The electrons' responses are plain r²SCAN's. The spectrum is of independent electrons on a finer mesh, with the empty bands raised by HSE06's shift. Tauc's line is fitted where α is 30,000 to 200,000 per cm, and no gap is given where it ends well below the cells' lowest transitions. The index is at 633 nm, from ε∞ in a finite field, with that spectrum's dispersion.", "check_against_measurements": {"summary": "Against measurements on dense films and bulk glasses of oxides and oxynitrides, this method's mean error, and its root-mean-square error in a change, were: density 1% low and 5% (45 cases); Young's modulus 18% low and 21% (29 cases); index 1% high and 3% (34 cases); dielectric constant κ 3% low and 37% (76 cases); Tauc gap 13% low and 23% (31 cases, and 1 with no value). Over amorphous materials of all sorts, they were 1% high and 2% for 50 bond lengths, and 1% high and 13% for 53 coordination numbers. No formation energy or thermal conductivity was compared.", "properties": {"density": {"bar": "met", "least_change_taken_as_resolved": "12%"}, "Young's modulus": {"bar": "missed, with an error in a change of 21% (23% among films), against a bar of 11% and 64% for predicting no change", "least_change_taken_as_resolved": "26%"}, "refractive index": {"bar": "missed, with an error in a change of 4.1% among films, against a bar of 3.5% and 19% for predicting no change", "least_change_taken_as_resolved": "7%"}, "dielectric constant κ": {"bar": "missed, with an error in a change of 37% (45% among films), against a bar of 15% and 90% for predicting no change", "least_change_taken_as_resolved": "57%"}, "Tauc gap": {"bar": "missed, with an error in a change of 23%, against a bar of 9% and 39% for predicting no change", "least_change_taken_as_resolved": "26%"}, "mean bond length": {"bar": "missed, with an error in a change of 2.7% among films, against a bar of 2% and 22% for predicting no change", "least_change_taken_as_resolved": "4%"}, "mean coordination number": {"bar": "missed, with an error in a change of 13% (15% among films), against a bar of 10% and 69% for predicting no change", "least_change_taken_as_resolved": "17%"}}}, "known_limit": "In the comparison with measurements, five of nine films with much La or Zr had a calculated κ of 1.6 to 1.8 times the measured one, though two of LaLuO₃ had a third too little. So a rise in κ that comes from adding either may not be real.", "atoms_in_the_cell": {"O": 67, "Ta": 5, "Y": 11, "Zr": 19}, "density_g_per_cm3": 5.987, "youngs_modulus_gpa": 135.063, "mean_coordination": 6.514, "mean_bond_length_angstrom": 2.173, "formation_energy_ev_per_atom": -3.652, "static_dielectric_constant": 22.574, "refractive_index": 2.139, "tauc_gap_ev": 5.005, "bulk_modulus_gpa": 134.909, "shear_modulus_gpa": 50.656, "electronic_dielectric_constant": 4.419, "hse06_gap_between_levels_at_gamma_ev": 4.956, "failures": [], "structure_from_the_learned_potential": {"cubic_cell_side_angstrom": 10.934, "positions_angstrom": {"O": [[6.432, 2.924, 9.715], [9.554, 6.19, 10.075], [0.227, 0.402, 6.517], [0.447, 6.574, 0.93], [7.381, 1.756, 1.017], [2.615, 10.662, 7.24], [7.835, 10.843, 6.515], [5.683, 4.091, 1.567], [1.448, 8.1, 6.272], [4.05, 4.567, 10.389], [1.436, 5.514, 9.008], [2.306, 3.574, 6.525], [3.224, 7.277, 3.526], [7.067, 10.061, 1.756], [1.502, 4.846, 4.323], [5.786, 10.766, 4.816], [0.7, 8.411, 9.235], [7.05, 0.469, 9.289], [9.711, 9.085, 7.567], [3.421, 2.41, 8.659], [3.273, 1.363, 5.141], [8.919, 7.517, 2.127], [0.695, 10.337, 3.911], [3.49, 4.676, 2.903], [5.777, 7.669, 2.326], [10.81, 3.409, 7.382], [5.582, 6.902, 5.282], [5.368, 1.159, 6.999], [10.012, 5.665, 7.644], [10.029, 9.765, 1.708], [6.643, 7.192, 9.806], [5.514, 5.258, 7.957], [3.062, 6.665, 1.047], [9.051, 10.673, 4.039], [0.131, 7.082, 3.726], [8.574, 9.132, 10.029], [5.199, 8.78, 0.147], [3.287, 9.794, 4.619], [1.377, 0.064, 9.475], [7.034, 3.458, 6.443], [7.308, 5.093, 3.942], [4.38, 10.488, 9.351], [3.622, 7.343, 9.119], [2.313, 9.027, 0.37], [3.716, 2.103, 2.815], [6.884, 1.926, 3.616], [3.136, 6.083, 6.504], [9.969, 4.761, 5.264], [0.647, 2.828, 9.92], [9.58, 2.052, 2.867], [7.516, 5.921, 0.941], [4.651, 8.979, 6.738], [9.567, 0.667, 8.839], [9.014, 2.247, 5.735], [7.89, 5.851, 6.474], [9.708, 1.009, 0.375], [4.857, 4.207, 5.097], [8.68, 3.605, 8.686], [3.803, 10.401, 2.024], [4.303, 1.581, 0.248], [8.704, 8.069, 4.76], [1.603, 0.797, 1.345], [9.723, 4.915, 2.605], [9.39, 3.874, 0.314], [1.162, 2.061, 3.882], [1.686, 4.149, 1.364], [6.996, 8.739, 7.786]], "Ta": [[6.059, 5.202, 6.195], [9.004, 3.982, 6.763], [8.326, 10.304, 8.286], [4.077, 10.866, 6.07], [9.488, 5.999, 1.044]], "Y": [[6.823, 8.964, 5.556], [5.334, 5.713, 3.182], [6.155, 5.0, 10.324], [7.849, 3.529, 2.37], [10.638, 10.028, 10.584], [5.537, 0.894, 2.137], [0.943, 5.446, 6.355], [8.649, 7.235, 8.406], [1.361, 1.833, 7.975], [0.211, 2.562, 1.294], [3.38, 4.65, 8.28]], "Zr": [[5.113, 1.515, 9.117], [3.683, 3.536, 1.154], [10.571, 4.424, 9.347], [6.968, 1.503, 5.569], [3.919, 8.359, 1.745], [10.204, 8.912, 3.504], [2.41, 0.414, 3.351], [2.919, 3.396, 4.562], [1.707, 5.883, 2.602], [9.027, 6.137, 4.217], [1.923, 7.142, 10.239], [5.161, 8.56, 8.988], [8.675, 0.371, 2.057], [10.471, 1.11, 4.74], [2.861, 10.927, 10.857], [7.079, 8.187, 0.79], [0.857, 9.539, 7.472], [3.379, 7.762, 5.546], [8.314, 2.013, 10.061]]}}, "structure_relaxed_by_dft": {"cubic_cell_side_angstrom": 10.915, "positions_angstrom": {"O": [[6.423, 2.925, 9.685], [9.504, 6.157, 10.063], [0.228, 0.407, 6.505], [0.436, 6.566, 0.924], [7.364, 1.743, 1.012], [2.614, 10.64, 7.22], [7.813, 10.843, 6.518], [5.675, 4.066, 1.553], [1.462, 8.076, 6.272], [4.05, 4.566, 10.361], [1.443, 5.486, 8.985], [2.293, 3.566, 6.515], [3.199, 7.257, 3.513], [7.048, 10.04, 1.757], [1.496, 4.83, 4.308], [5.77, 10.762, 4.798], [0.668, 8.364, 9.226], [7.033, 0.462, 9.299], [9.702, 9.092, 7.552], [3.41, 2.398, 8.651], [3.233, 1.355, 5.134], [8.9, 7.515, 2.131], [0.699, 10.322, 3.915], [3.485, 4.668, 2.885], [5.757, 7.663, 2.336], [10.791, 3.412, 7.394], [5.583, 6.903, 5.256], [5.352, 1.168, 6.984], [10.011, 5.679, 7.618], [10.028, 9.75, 1.737], [6.636, 7.193, 9.786], [5.517, 5.263, 7.938], [3.067, 6.647, 1.033], [9.021, 10.646, 4.058], [0.125, 7.053, 3.737], [8.574, 9.13, 10.018], [5.172, 8.762, 0.147], [3.303, 9.771, 4.586], [1.377, 0.027, 9.434], [7.019, 3.46, 6.429], [7.29, 5.072, 3.938], [4.373, 10.463, 9.331], [3.606, 7.338, 9.083], [2.269, 9.003, 0.384], [3.713, 2.096, 2.811], [6.891, 1.916, 3.599], [3.167, 6.058, 6.47], [9.966, 4.731, 5.251], [0.619, 2.807, 9.915], [9.557, 2.042, 2.875], [7.481, 5.919, 0.962], [4.653, 8.974, 6.723], [9.54, 0.722, 8.807], [9.0, 2.245, 5.742], [7.887, 5.825, 6.446], [9.694, 0.991, 0.384], [4.849, 4.178, 5.07], [8.642, 3.642, 8.673], [3.788, 10.389, 1.993], [4.3, 1.579, 0.243], [8.694, 8.039, 4.778], [1.594, 0.792, 1.322], [9.712, 4.896, 2.597], [9.331, 3.84, 0.321], [1.15, 2.067, 3.844], [1.683, 4.136, 1.349], [6.995, 8.733, 7.768]], "Ta": [[6.039, 5.197, 6.163], [8.983, 3.98, 6.753], [8.316, 10.302, 8.291], [4.078, 10.854, 6.057], [9.458, 5.997, 1.054]], "Y": [[6.824, 8.966, 5.54], [5.331, 5.696, 3.159], [6.153, 5.002, 10.289], [7.831, 3.521, 2.345], [10.643, 9.992, 10.605], [5.535, 0.895, 2.133], [0.953, 5.447, 6.342], [8.656, 7.238, 8.388], [1.351, 1.83, 7.962], [0.208, 2.549, 1.319], [3.384, 4.63, 8.253]], "Zr": [[5.116, 1.51, 9.106], [3.68, 3.521, 1.137], [10.555, 4.42, 9.325], [6.96, 1.513, 5.559], [3.899, 8.344, 1.755], [10.189, 8.895, 3.532], [2.405, 0.414, 3.333], [2.913, 3.382, 4.548], [1.702, 5.866, 2.595], [9.018, 6.113, 4.226], [1.919, 7.119, 10.216], [5.157, 8.546, 8.956], [8.654, 0.365, 2.064], [10.451, 1.115, 4.736], [2.865, 10.893, 10.828], [7.055, 8.174, 0.794], [0.863, 9.523, 7.48], [3.381, 7.754, 5.528], [8.32, 2.033, 10.053]]}}, "run_times": ["melt and quench on the learned potential PET-MAD-S 1.6 (with VASP's single points, to correct its pressure), 6 runs (96 to 102 atoms): 5,794 to 10,084 s each on 4 vCPUs (AMD EPYC).", "r²SCAN+rVV10 relaxation in VASP, 6 runs (96 to 102 atoms): 274 to 521 s each on 16 vCPUs (AMD EPYC, Intel Xeon).", "r²SCAN response to a field in VASP, 4 runs (96 to 102 atoms): 1,223 to 2,461 s each on 16 vCPUs (AMD EPYC, Intel Xeon).", "r²SCAN+rVV10 force constants in VASP, 4 runs (96 to 102 atoms): 375 to 675 s each on 16 vCPUs (AMD EPYC, Intel Xeon).", "r²SCAN+rVV10 elastic constants in VASP, 6 runs (96 to 102 atoms): 457 to 949 s each on 16 vCPUs (AMD EPYC, Intel Xeon).", "HSE06 levels in VASP, 4 runs (96 to 102 atoms): 182 to 414 s each on 16 vCPUs (AMD EPYC, Intel Xeon).", "r²SCAN optical spectrum in VASP, 4 runs (96 to 102 atoms): 471 to 1,036 s each on 16 vCPUs (AMD EPYC, Intel Xeon)."]}